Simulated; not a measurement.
{"material": "amorphous Si₆₇Al₂₃Zr₁₀ oxynitride with 25% N", "family": "silicate glasses and oxynitrides", "design": {"base": "Si", "second": "Zr", "second_percent": 10, "third": "Al", "third_percent": 23, "fourth": null, "fourth_percent": 0, "nitrogen": 25}, "nominal_atomic_percent": {"Al": 8.6, "N": 15.66, "O": 46.97, "Si": 25.04, "Zr": 3.74}, "method": "One cell of this glass, which learned potentials quenched from the melt and DFT then relaxed. One cell's values scatter about the glass's. Springs kept the hot anions from pairing. So fast a quench leaves more disorder than a real glass has, and the composition may really crystallise or unmix. VASP then calculated the cells in r²SCAN+rVV10 at one k-point, without spin. A cell counts as relaxed if no force is over 0.15 eV/Å. A learned potential proposes how the ions follow a strain or a field, and directions in which it slides are pinned. That can leave one cell's modulus a fifth too high. The moduli are Voigt's averages, an upper bound. Neighbours are counted within 1.32 times the cation's usual distance to its three nearest anions, and their means are over the cations. The mean bond length averages each kind of bond's median. The formation energy is from the elements' crystals and molecules, whose runs had their own cutoff and k-meshes, with no correction. The electrons' responses are plain r²SCAN's. The spectrum is of independent electrons on a finer mesh, with the empty bands raised by HSE06's shift. Tauc's line is fitted where α is 30,000 to 200,000 per cm, and no gap is given where it ends well below the cells' lowest transitions. The index is at 633 nm, from ε∞ in a finite field, with that spectrum's dispersion.", "check_against_measurements": {"summary": "Against measurements on dense films and bulk glasses of oxides and oxynitrides, this method's mean error, and its root-mean-square error in a change, were: density 1% low and 5% (45 cases); Young's modulus 18% low and 21% (29 cases); index 1% high and 3% (34 cases); dielectric constant κ 3% low and 37% (76 cases); Tauc gap 13% low and 23% (31 cases, and 1 with no value). Over amorphous materials of all sorts, they were 1% high and 2% for 50 bond lengths, and 1% high and 13% for 53 coordination numbers. No formation energy or thermal conductivity was compared.", "properties": {"density": {"bar": "met", "least_change_taken_as_resolved": "12%"}, "Young's modulus": {"bar": "missed, with an error in a change of 21% (23% among films), against a bar of 11% and 64% for predicting no change", "least_change_taken_as_resolved": "26%"}, "refractive index": {"bar": "missed, with an error in a change of 4.1% among films, against a bar of 3.5% and 19% for predicting no change", "least_change_taken_as_resolved": "7%"}, "dielectric constant κ": {"bar": "missed, with an error in a change of 37% (45% among films), against a bar of 15% and 90% for predicting no change", "least_change_taken_as_resolved": "57%"}, "Tauc gap": {"bar": "missed, with an error in a change of 23%, against a bar of 9% and 39% for predicting no change", "least_change_taken_as_resolved": "26%"}, "mean bond length": {"bar": "missed, with an error in a change of 2.7% among films, against a bar of 2% and 22% for predicting no change", "least_change_taken_as_resolved": "4%"}, "mean coordination number": {"bar": "missed, with an error in a change of 13% (15% among films), against a bar of 10% and 69% for predicting no change", "least_change_taken_as_resolved": "17%"}}}, "atoms_in_the_cell": {"Al": 8, "N": 16, "O": 46, "Si": 25, "Zr": 4}, "density_g_per_cm3": 3.121, "youngs_modulus_gpa": 129.78, "mean_coordination": 4.405, "mean_bond_length_angstrom": 1.772, "formation_energy_ev_per_atom": -2.515, "static_dielectric_constant": 8.101, "refractive_index": 1.773, "tauc_gap_ev": 3.919, "bulk_modulus_gpa": 73.514, "shear_modulus_gpa": 53.816, "electronic_dielectric_constant": 3.075, "hse06_gap_between_levels_at_gamma_ev": 4.174, "failures": [], "structure_from_the_learned_potential": {"cubic_cell_side_angstrom": 10.626, "positions_angstrom": {"Al": [[8.221, 9.761, 4.9], [5.544, 1.161, 9.577], [6.623, 1.194, 6.754], [10.34, 5.08, 4.771], [0.344, 5.211, 9.379], [7.977, 5.305, 10.301], [8.342, 2.78, 5.705], [4.936, 10.151, 5.075]], "N": [[3.102, 9.004, 9.39], [2.551, 0.86, 8.239], [2.129, 6.209, 9.189], [6.443, 5.902, 9.512], [5.65, 4.851, 1.344], [8.321, 1.542, 7.094], [4.348, 7.153, 0.235], [3.607, 7.62, 2.714], [6.266, 2.559, 10.404], [4.52, 2.217, 1.906], [4.089, 4.319, 10.073], [2.517, 0.283, 2.33], [9.1, 2.076, 4.168], [6.459, 7.801, 2.332], [9.224, 4.345, 6.055], [10.594, 0.965, 2.451]], "O": [[0.257, 4.831, 0.462], [4.379, 9.984, 7.08], [8.264, 6.512, 0.91], [5.184, 1.614, 7.854], [7.657, 8.236, 8.595], [6.842, 3.35, 3.217], [8.916, 2.141, 9.753], [2.537, 2.608, 6.698], [9.105, 4.848, 9.013], [9.238, 8.28, 2.513], [8.082, 1.46, 1.465], [2.595, 8.185, 7.067], [4.013, 0.775, 10.347], [7.867, 8.045, 4.787], [6.413, 5.911, 4.225], [1.62, 2.782, 1.293], [7.995, 9.15, 0.384], [0.341, 3.753, 3.257], [1.138, 1.399, 4.749], [1.608, 3.69, 8.851], [6.626, 10.52, 9.193], [0.061, 6.868, 5.298], [10.07, 9.301, 4.672], [4.778, 9.704, 1.35], [0.994, 7.938, 3.229], [1.911, 5.492, 2.298], [5.221, 8.275, 4.76], [1.717, 7.703, 0.756], [5.072, 0.37, 3.486], [4.21, 1.144, 5.558], [0.089, 1.802, 7.954], [2.985, 6.626, 5.086], [9.232, 10.332, 8.921], [1.361, 4.646, 5.586], [8.253, 3.998, 0.842], [3.08, 9.392, 4.718], [9.423, 6.006, 3.51], [3.837, 3.804, 4.719], [7.639, 6.207, 7.203], [3.28, 4.939, 7.246], [6.549, 2.522, 5.575], [10.532, 6.072, 7.765], [5.161, 7.612, 7.847], [7.962, 10.437, 3.344], [1.383, 0.456, 10.558], [6.657, 10.336, 5.744]], "Si": [[9.244, 1.276, 8.421], [2.789, 7.493, 10.175], [4.857, 8.105, 1.621], [9.027, 5.359, 7.373], [1.021, 4.238, 1.739], [8.019, 8.01, 1.514], [9.971, 7.649, 3.884], [3.894, 8.65, 7.881], [8.799, 1.037, 2.815], [6.544, 7.481, 4.065], [7.863, 2.513, 0.286], [2.977, 4.741, 8.91], [4.23, 0.503, 2.041], [3.633, 7.861, 4.371], [7.891, 9.576, 9.452], [2.722, 0.021, 9.718], [2.825, 4.023, 5.896], [5.063, 3.328, 0.737], [5.142, 5.664, 10.57], [2.033, 7.119, 2.238], [3.833, 0.997, 7.12], [1.367, 1.149, 1.422], [6.66, 7.003, 8.269], [1.586, 2.224, 7.996], [0.088, 2.16, 3.778]], "Zr": [[7.323, 5.078, 2.597], [1.62, 6.582, 6.643], [5.205, 2.517, 3.978], [1.328, 10.183, 3.913]]}}, "structure_relaxed_by_dft": {"cubic_cell_side_angstrom": 10.607, "positions_angstrom": {"Al": [[8.203, 9.749, 4.907], [5.527, 1.168, 9.545], [6.6, 1.186, 6.746], [10.325, 5.076, 4.765], [0.331, 5.2, 9.364], [7.958, 5.281, 10.284], [8.322, 2.77, 5.691], [4.923, 10.124, 5.076]], "N": [[3.091, 8.991, 9.366], [2.528, 0.853, 8.207], [2.118, 6.208, 9.17], [6.427, 5.888, 9.49], [5.655, 4.838, 1.344], [8.295, 1.541, 7.083], [4.339, 7.144, 0.239], [3.606, 7.603, 2.72], [6.26, 2.561, 10.379], [4.52, 2.203, 1.904], [4.076, 4.315, 10.067], [2.518, 0.282, 2.333], [9.083, 2.055, 4.167], [6.456, 7.79, 2.334], [9.206, 4.335, 6.034], [10.579, 0.956, 2.458]], "O": [[0.248, 4.826, 0.464], [4.368, 9.983, 7.053], [8.25, 6.501, 0.894], [5.164, 1.634, 7.829], [7.629, 8.223, 8.559], [6.853, 3.324, 3.204], [8.917, 2.118, 9.738], [2.572, 2.62, 6.701], [9.074, 4.816, 8.985], [9.237, 8.27, 2.495], [8.071, 1.433, 1.456], [2.564, 8.199, 7.039], [3.998, 0.789, 10.308], [7.884, 8.018, 4.77], [6.417, 5.883, 4.224], [1.616, 2.776, 1.297], [7.974, 9.13, 0.37], [0.335, 3.746, 3.259], [1.151, 1.408, 4.759], [1.6, 3.698, 8.827], [6.621, 10.518, 9.163], [0.046, 6.865, 5.301], [10.044, 9.298, 4.675], [4.773, 9.686, 1.332], [0.996, 7.93, 3.244], [1.902, 5.486, 2.305], [5.227, 8.243, 4.765], [1.713, 7.705, 0.764], [5.079, 0.35, 3.48], [4.193, 1.149, 5.524], [0.086, 1.813, 7.917], [2.981, 6.599, 5.1], [9.231, 10.296, 8.892], [1.355, 4.642, 5.585], [8.253, 3.975, 0.844], [3.096, 9.373, 4.712], [9.419, 5.996, 3.493], [3.845, 3.817, 4.704], [7.61, 6.192, 7.175], [3.28, 4.95, 7.237], [6.531, 2.51, 5.558], [10.49, 6.079, 7.763], [5.133, 7.596, 7.818], [7.933, 10.401, 3.341], [1.369, 0.45, 10.538], [6.646, 10.307, 5.741]], "Si": [[9.232, 1.266, 8.394], [2.78, 7.489, 10.16], [4.854, 8.09, 1.623], [8.995, 5.342, 7.351], [1.014, 4.233, 1.744], [8.009, 7.997, 1.508], [9.94, 7.648, 3.888], [3.876, 8.649, 7.854], [8.778, 1.021, 2.817], [6.546, 7.454, 4.064], [7.855, 2.492, 0.283], [2.972, 4.747, 8.898], [4.226, 0.495, 2.044], [3.636, 7.832, 4.38], [7.877, 9.557, 9.42], [2.706, 0.022, 9.69], [2.833, 4.043, 5.882], [5.056, 3.322, 0.741], [5.137, 5.659, 10.56], [2.03, 7.114, 2.244], [3.805, 1.029, 7.089], [1.365, 1.14, 1.422], [6.631, 6.984, 8.241], [1.582, 2.23, 7.981], [0.088, 2.149, 3.783]], "Zr": [[7.339, 5.046, 2.603], [1.599, 6.585, 6.653], [5.194, 2.502, 3.975], [1.334, 10.161, 3.922]]}}, "run_times": ["melt and quench on the learned potential PET-MAD-S 1.6 (with VASP's single points, to correct its pressure), 6 runs (96 to 102 atoms): 2,945 to 8,574 s each on 4 vCPUs (Intel Xeon).", "r²SCAN+rVV10 relaxation in VASP, 6 runs (96 to 102 atoms): 221 to 475 s each on 16 vCPUs (AMD EPYC).", "r²SCAN response to a field in VASP, 4 runs (99 atoms): 1,698 to 2,123 s each on 16 vCPUs (AMD EPYC).", "r²SCAN+rVV10 force constants in VASP, 4 runs (99 atoms): 383 to 577 s each on 16 vCPUs (AMD EPYC).", "r²SCAN+rVV10 elastic constants in VASP, 6 runs (96 to 102 atoms): 734 to 3,892 s each on 16 vCPUs (AMD EPYC, Intel Xeon).", "HSE06 levels in VASP, 4 runs (99 atoms): 117 to 168 s each on 16 vCPUs (AMD EPYC, Intel Xeon).", "r²SCAN optical spectrum in VASP, 4 runs (99 atoms): 406 to 756 s each on 16 vCPUs (AMD EPYC).", "r²SCAN response to a field in VASP (again, by damped steps, as the Born charges had missed their sum rule) (99 atoms): 1,670 s on 16 vCPUs (AMD EPYC)."]}